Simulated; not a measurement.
{"formula": "DyNpPo4", "space_group": "Imm2", "property": "Bader charges", "method": {"name": "r²SCAN+rVV10, with Bader's analysis of the density", "program": "our DFT code", "known_error": "In our tests on ten compounds of lanthanides with 4f in the core, our DFT code's charge on the lanthanide was 0.03 to 0.08 e higher than VASP's, and no other element's differed by more."}, "notes": ["Sites are numbered by element in the order of the structure's list, and are given only where an element's atoms differ by 0.05 e or more.", "A Bader charge is not an oxidation state: in a salt it's usually smaller, and in an alloy it also counts how the atoms share the space.", "Our own script averages the atoms' charges, and gives any maximum of the density on a bond between two like atoms of a non-metal or metalloid to those atoms.", "Electrons between the atoms, as in an electride, count as an atom's unless the density has a maximum there.", "The values leave out spin–orbit coupling.", "The remaining notes are on the crystal's structure and ground state.", "Nearly all the compounds of Po from which the hull is built are copies of like elements' compounds, so a missing competing phase is likelier than usual.", "Dy is calculated as trivalent, with its 4f electrons held in the core, so their moment and levels are left out. Its PAW file is pslibrary's, regenerated with an added f projector that was set by agreement with VASP.", "A partly filled 5f shell has several states in r²SCAN, and a calculation can end in one that is up to 0.1 eV per atom above the lowest, with another gap and another ranking of the magnetic orders. In our tests, r²SCAN's volumes for metals with moments on uranium, plutonium or americium ran from 6% too small to 15% too large.", "The ground state's moments on neptunium are the spins alone, without the orbital moments that spin–orbit coupling brings. The real moments on neptunium, and their order, may be quite different, and in many such metals they vanish.", "DFT can miss strong correlation in the 5f bands of neptunium, so the real states at the Fermi level may be quite different.", "The ground state's values with spin–orbit coupling are our DFT code's without it, plus the changes that VASP finds in r²SCAN, since our DFT code can't add it with our PAW files that hold 4f electrons in the core.", "r²SCAN+rVV10 can give a metal moments that are too large, or that the real one lacks, and can choose the wrong order."], "caution": "The crystal's structure or ground state is in some doubt; see the notes after the results.", "structure": {"cell": {"a": 4.317, "b": 6.332, "c": 14.655}, "sites": [["Dy", "2a", 0, 0, 0], ["Np", "2a", 0, 0, 0.2775], ["Po", "2b", 0, 0.5, 0.3456], ["Po", "2b", 0, 0.5, 0.9373], ["Po", "4d", 0, 0.2521, 0.6384]], "relaxed_in": "r²SCAN+rVV10", "starting_structure": "a guess, made by putting other elements into another crystal's structure, with its cell estimated from like compounds, by learned potentials and a fit to DFT's volumes"}, "values": {"mean_charges_e": {"Dy": 1.65, "Np": 1.5, "Po": -0.79}, "charges_of_unlike_sites_e": {"Po1": -0.95, "Po2": -0.91, "Po3": -0.64}, "mean_basin_volumes_Å3": {"Dy": 18.6, "Np": 23.6, "Po": 39.5}}, "ground_state": {"method": "r²SCAN+rVV10", "program": "our DFT code", "energy_above_hull_meV_per_atom": 31, "magnetic_order_without_4f_moments": "ferromagnetic", "kind_of_order_is_decided_in_this_method": false}, "notes_on_the_results": {"notes": ["The remaining notes are on the crystal's structure and ground state.", "One compound that might be among its lowest competing phases, Np₂Po₃ (structure by analogy, space group I-42d, with 40 atoms in its primitive cell), went uncalculated, so the energy above the hull may be too low.", "The magnetic order is undecided, since an order that lay near or below parallel spins in rougher runs has no final run on this structure.", "A distortion to a lower symmetry shifts atoms by up to 0.02 Å, which is averaged out in the structure that is given.", "Spin–orbit coupling takes the ground state's density of states at the Fermi level from 0.40 to 0.56 per eV per atom. So large a change may come from a sharp peak, and is then unreliable."]}, "run_times": {"this_property": ["Our DFT code, r²SCAN+rVV10 single point with Bader charges (12 atoms, 240 k-points, spin-polarised): 27 min on 16 vCPUs (Intel Xeon)."]}}